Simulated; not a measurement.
{"formula": "SbO(PO4)", "space_group": "Fddd", "property": "Bader charges", "method": {"name": "r²SCAN, with Bader's analysis of the density", "program": "our DFT code", "known_error": "In our tests on over 100 crystals, our DFT code's and VASP's mean charges of an element differed by 0.01 e in the median, and by about 0.3 e at most, in perchlorates, where our DFT code's match a calculation with all the electrons."}, "notes": ["Sites are numbered by element in the order of the structure's list, and are given only where an element's atoms differ by 0.05 e or more.", "A Bader charge is not an oxidation state: in a salt it's usually smaller, and in an alloy it also counts how the atoms share the space.", "Our own script averages the atoms' charges, and gives any maximum of the density on a bond between two like atoms of a non-metal or metalloid to those atoms.", "The values leave out spin–orbit coupling.", "The remaining notes are on the crystal's structure and ground state.", "The gap in r²SCAN is typically 20 to 30% too narrow, by our tests."], "caution": "The crystal's structure or ground state is in some doubt; see the notes after the results.", "values": {"mean_charges_e": {"Sb": 3.2, "P": 3.9, "O": -1.42}, "charges_of_unlike_sites_e": {"O1": -1.2, "O2": -1.49, "O3": -1.46}, "mean_basin_volumes_Å3": {"Sb": 8.7, "P": 2.7, "O": 14.6}}, "structure": {"origin_choice": 2, "cell": {"a": 7.109, "b": 11.752, "c": 16.496}, "sites": [["Sb", "16c", 0, 0, 0], ["P", "16g", 0.125, 0.125, 0.4109], ["O", "16g", 0.125, 0.125, 0.0479], ["O", "32h", 0.0493, 0.3635, 0.0349], ["O", "32h", 0.1111, 0.0188, 0.3556]], "relaxed_in": "r²SCAN", "starting_structure": "a calculated one from the Materials Project"}, "ground_state": {"method": "r²SCAN", "program": "our DFT code", "energy_above_hull_meV_per_atom": 45, "magnetic_order": "none"}, "notes_on_the_results": {"notes": ["The basins leave out 2% of the cell, where the density is under 0.001 electrons per bohr³.", "The remaining notes are on the crystal's structure and ground state.", "The crystal's relaxation began in space group Fdd2 with 28 atoms in the primitive cell, and ended within 0.03 Å of the higher symmetry of space group Fddd.", "The crystal lies 45 meV per atom above another structure of this formula, a measured one (COD 1530584) in space group C2/c."]}, "run_times": {"this_property": ["Our DFT code, r²SCAN single point with Bader charges (28 atoms, 135 k-points): 25 s on 16 vCPUs (Intel Xeon)."]}}